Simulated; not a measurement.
{"formula": "Y6TeO12", "space_group": "R-3", "property": "point defect", "of": {"defect": "Dy on Y's site"}, "method": {"name": "r²SCAN supercell at one k-point, searched from several starting structures in PBEsol, corrected for its size, and set against HSE06's band edges, with the 4f electrons of Dy held in the core, as many as Dy³⁺ has", "program": "VASP 6.6.1, with our DFT code for the band edges and the permittivity, and pydefect 0.10.1 for the correction", "known_error": "This sort of defect wasn't checked systematically, but donors' levels deeper than 0.1 eV were 0.4 eV from measured ones on average, and anion vacancies' 0.6 eV; any level at which the 4f shell of Dy gains or loses an electron is missing, and so is any charge that needs one; formation energies were 0.5 eV off for Schottky and Frenkel pairs, nearly all in halides, and a like calculation of neutral oxygen vacancies was 0.8 eV off."}, "notes": ["Charges from +2 to −2 were calculated, in a supercell of 76 atoms whose images lie 9.8 Å apart. There, at one mean-value k-point, away from Γ, VASP relaxed 17 defect structures with PBEsol, and then, with r²SCAN, the best at each charge that the defect held. A relaxation stops, often at its first step in the second functional, once it is predicted to gain under 4 meV more in the first or 8 meV in the second, and that gain is counted. One that runs out of steps may have up to 50 meV left. The size correction (after Kumagai and Oba) uses a static permittivity of 13.5 to 14.3 by axis.", "The 4f electrons of Dy are held in the core, so any band edge, level or trapping that they would bring is left out.", "O₂ is taken as no richer than at 1000 K and 1 bar, and all else is at 0 K.", "An electron that might trap itself beside it wasn't sought. This Dy has no valence electron left to give once the defect's charge is 0, so at +2 the further holes are on the host's atoms. Only the nearest neighbours are listed, so longer bonds may be left out. HSE06 often makes so wide a gap too narrow, by a few tenths of an eV or, in the widest, by over 2 eV, so levels may lie further from one edge or both than is given, and one just inside the true gap may be missed. The edges' error also passes into the formation energies of charged states, and of those with a shallow or localised carrier.", "The remaining notes are on the crystal's structure and ground state.", "The gap in r²SCAN is typically 20 to 30% too narrow, by our tests."], "caution": "Some of these results are doubtful; see the notes after them.", "structure": {"cell": {"a": 9.784, "c": 9.333}, "sites": [["Y", "18f", 0.0415, 0.2532, 0.6441], ["Te", "3a", 0, 0, 0], ["O", "18f", 0.0318, 0.2241, 0.4011], ["O", "18f", 0.0408, 0.185, 0.8888]], "relaxed_in": "r²SCAN", "starting_structure": "a calculated one from the Materials Project"}, "values": {"host_band_gap_eV": 4.75, "stable_charges": [0], "further_charges_may_be_stable": true, "transition_levels": [], "formation_energy_with_fermi_level_at_valence_band_top_eV": {"0": 0.07}, "formation_energy_with_fermi_level_in_mid_gap_eV": 0.07, "growth_for_these_energies": {"favours_the_defect": "most", "chemical_potentials_from_elements_at_0_K_eV": {"Dy": -6.51, "Y": -6.4}, "in_equilibrium_with": ["solid Dy₆TeO₁₂ (structure by analogy)"]}}, "ground_state": {"method": "r²SCAN", "program": "our DFT code", "energy_above_hull_meV_per_atom": 0, "magnetic_order": "none"}, "notes_on_the_results": {"notes": ["Aligned by the mean electrostatic potential, HSE06's valence-band top lies 0.77 eV below r²SCAN's, and its conduction-band bottom 0.33 eV above r²SCAN's, whose gap is 3.64 eV with the supercell's settings. These values leave out spin–orbit coupling, which hardly changes the ground state's gap. Unless it is said below, a deep level stays put while those edges move, so its depth changes by that edge's shift.", "The charges' crossing (+2/0) lies 0.44 eV above the valence-band top.", "At a charge of 0, it has 7 O at 2.19 to 2.65 Å, where Y had 7 O at 2.19 to 2.66 Å. At a charge of +2, it has 7 O at 2.13 to 2.54 Å, where Y had 7 O at 2.19 to 2.66 Å, and lies 0.3 Å off the site, and 2 O atoms have moved 0.6 to 0.7 Å off their sites, and two O have formed a bond of 1.54 Å. At a charge of −2, it has 7 O at 2.20 to 2.66 Å, where Y had 7 O at 2.19 to 2.66 Å. At a charge of +1 the defect has the localised hole. It is shared by two O, which close from 2.74 to 2.50 Å and hold 42% and 28% of its orbital.", "The following capture's numbers are only for information, and aren't settled, since the energy of one of its two charges isn't. At a charge of −2 the defect can capture a hole from the valence-band top, which frees 3.45 eV. The atoms then move, by 1.6 amu^½ Å in mass-weighted distance, and give 1.01 eV to phonons, so the emission peaks at 2.44 eV. Of that relaxation, 0.20 eV is the correction for the cell's size, mostly for the ions' polarisation beyond it. The motion and its forces are only those within the cell. By the forces that set off that motion, the phonons' mean energy is 64 meV, and so the Huang–Rhys factor is 16. That makes the band 0.60 eV wide at half its height in the cold, and 0.65 eV at 300 K. The two states' parabolas cross 1.5 eV up, which is the classical barrier to capture without light. Any error in HSE06's gap passes into these energies. This capture is at the level (−1/−2), 3.45 eV above the valence-band top and 1.30 eV below the conduction-band bottom. That isn't among the levels above, since the state at a charge of −1 misses being stable by 0.33 eV where it comes nearest. In that state, with one unpaired electron and 89% of the atoms' spin on one Te and six O, it has 7 O at 2.20 to 2.64 Å, where Y had 7 O at 2.19 to 2.66 Å.", "At a charge of −2, but for the move of the conduction-band bottom to HSE06's, electrons are bound hardly more deeply than in the perfect crystal, if at all, and may lie on the host. So that charge isn't counted. A hole traps itself beside it by 0.77 eV, and in the perfect crystal by 0.74 eV, so the defect hardly binds it, and the energy and levels at a charge of +1 aren't counted. Whether a charge more positive than 0 is stable isn't known, since that turns on an energy that this method can't give. Whether a charge more negative than 0 is stable isn't known, since that turns on an energy that this method can't give.", "These numbers aren't settled, and are only for information. With the Fermi level at the valence-band top, the formation energy came out at −0.82 eV at a charge of +2, −0.70 eV at +1, 4.19 eV at −1 and 7.64 eV at −2. A localised carrier's energy is from an orbital of the distorted cell without it, and moves with its band edge from r²SCAN to HSE06. Counted from the valence-band top, the runs put the level (+2/+1) at 0.11 eV, the level (+1/0) at 0.77 eV and the level (0/−2) at 3.79 eV."]}, "run_times": {"this_property": ["Our DFT code, r²SCAN single point (19 atoms, 54 k-points): 10 s on 4 vCPUs (AMD EPYC).", "Our DFT code, HSE06 single point with band energies (19 atoms, 3×3×3 k-mesh, bands at 1 k-point): 40 s on 16 vCPUs (AMD EPYC).", "Our DFT code, r²SCAN single point with band energies (19 atoms, 100 k-points, bands at 4 k-points): 16 s on 4 vCPUs (AMD EPYC).", "Our DFT code, r²SCAN DFPT Γ-point phonons, permittivity and Born charges with their ground state (19 atoms, 54 k-points, further k-points of its own for the field's response): 41 s on 16 vCPUs (AMD EPYC).", "pydefect, finite-size charge corrections, 25 runs: 2 to 6 s each on 4 vCPUs (AMD EPYC), summing to 77 s.", "Its runs, timed or not, include those on the perfect crystal, and any on an element, but not those behind its hull of competing phases."]}}